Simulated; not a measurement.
{"formula": "LiV(HPO4)2", "space_group": "P2_12_12", "property": "band gap", "method": {"name": "HSE06, without phonons or spin–orbit coupling", "program": "dft", "known_error": "In our tests on seven magnetic oxides of Ti or V, HSE06's gap was 0.9 to 2.2 eV wider than the measured one."}, "notes": ["Excitations within a partly filled d shell can absorb light far below this gap.", "The remaining notes are on the crystal's structure and ground state.", "r²SCAN+U can choose the wrong magnetic order, or give one to a crystal that really has none."], "caution": "The crystal's structure or ground state is in some doubt; see the notes after the results.", "structure": {"cell": {"a": 6.825, "b": 7.701, "c": 5.349}, "sites": [["Li", "2a", 0, 0, 0.0708], ["V", "2b", 0, 0.5, 0.757], ["H", "4c", 0.0055, 0.204, 0.4367], ["P", "4c", 0.2207, 0.65, 0.2614], ["O", "4c", 0.0489, 0.7885, 0.2641], ["O", "4c", 0.0786, 0.2391, 0.733], ["O", "4c", 0.1987, 0.5393, 0.4949], ["O", "4c", 0.2057, 0.5451, 0.0196]], "relaxed_in": "r²SCAN+U (U = 1 eV on V)", "starting_structure": "a calculated one from the Materials Project"}, "values": {"band_gap_eV": 3.09, "gap_type": "direct", "valence_top_at": "Γ", "conduction_bottom_at": "Γ", "least_direct_gap_eV": 3.09, "sizes_of_the_largest_moments_within_atomic_spheres_μB": {"V": 1.56}}, "ground_state": {"method": "r²SCAN+U", "program": "dft", "energy_above_hull_meV_per_atom": 4, "band_gap_eV": 1.43, "magnetic_order": "ferromagnetic", "kind_of_order_is_decided_in_this_method": false}, "notes_on_the_results": {"notes": ["Both edges belong to the majority spin.", "The remaining notes are on the crystal's structure and ground state.", "The magnetic order is undecided, since the lowest states are too close to rank with confidence.", "The gap depends on the order: in r²SCAN+U and on the same k-points, another state, with opposed spins and no net moment, has a gap that is 0.34 eV wider."]}, "run_times": {"this_property": ["HSE06 single point with band energies (28 atoms, 36 k-points, bands at 6 k-points, spin-polarised): 3.1 min on 16 vCPUs (Intel Xeon)."]}}